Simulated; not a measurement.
{"formula": "ScCo4Ga8", "space_group": "I4/mmm", "property": "orbital make-up of the electronic states", "method": {"name": "r²SCAN, with Löwdin's projections of the states", "program": "our DFT code", "known_error": "In our tests on 61 crystals, our DFT code and VASP agreed within 0.05 eV on a centre and 1 point on a share nine times in ten, but another choice of orbitals often changes a share by 10 to 60% of itself, and typically moves a centre by 0.1 eV, or by 0.3 for an early metal's d and 0.7 for a metal's p."}, "notes": ["Our DFT code projects the states on free atoms' orbitals, made orthogonal by Löwdin's method, and our own script averages over energy, so counts and shares are approximate.", "A shell's centre is the mean energy of the middle 80% of its filled states, over all its element's atoms, and its marks are the means around their 10% and 90% points. Its count includes its share of the bonds, so a formally empty shell has one too.", "Energies are from the Fermi level, and states are counted down to −12 eV, or −17 for Sc 3d, Ga 4s and Ga 4p. A shell may have gaps between its marks, so its centre is a mean and needn't be a level. Weight in a distant band can pull a mark far out, and the centre too.", "Densities of states are of both spins, and are converged to about 5%, except beside narrow peaks and in dips. Those at the Fermi level are averaged over about 0.1 eV, so beside a steep edge they take in its tail.", "The rest of the states lies in shells that aren't named, such as most elements' outer s, or in no orbital, as between the atoms. Most metals' empty p shells aren't projected on, so their neighbours' counts and shares take in part of that weight.", "The d shell of Sc is wide enough to take in part of the neighbours' states, so its weight in the filled states and at the Fermi level can be too high.", "The remaining notes are on the crystal's structure and ground state.", "r²SCAN puts the magnetic metals Cr, Fe and Co too low in energy beside many of their compounds, so one that has been made can seem unstable, most of all where that element is among its competing phases."], "caution": "The crystal's structure or ground state is in some doubt; see the notes after the results.", "structure": {"cell": {"a": 8.339, "c": 5.127}, "sites": [["Sc", "2a", 0, 0, 0], ["Co", "8f", 0.25, 0.25, 0.25], ["Ga", "8i", 0.3344, 0, 0], ["Ga", "8j", 0.2756, 0.5, 0]], "relaxed_in": "r²SCAN", "starting_structure": "a calculated one from the Alexandria database"}, "values": {"filled_shells": {"Sc 3d": {"electrons_per_atom": 1.9, "centre_eV": -2.28, "lower_mark_eV": -6.5, "upper_mark_eV": -0.3}, "Co 3d": {"electrons_per_atom": 8.0, "centre_eV": -1.8, "lower_mark_eV": -3.7, "upper_mark_eV": -0.5}, "Ga 4s": {"electrons_per_atom": 1.0, "centre_eV": -7.2, "lower_mark_eV": -11.0, "upper_mark_eV": -3.0}, "Ga 4p": {"electrons_per_atom": 2.3, "centre_eV": -4.37, "lower_mark_eV": -9.3, "upper_mark_eV": -1.1}}, "states_at_the_fermi_level_per_eV_per_atom": 0.59, "mean_states_per_eV_per_atom_in_ranges_from_the_fermi_level": {"−1.5 to 0 eV": 0.86, "−0.3 to 0 eV": 0.63, "0 to 0.3 eV": 0.48, "0 to 1.5 eV": 0.42}, "shares_at_the_fermi_level_percent": {"Co 3d": 60, "Ga 4p": 24, "Sc 3d": 9, "Ga 4s": 3, "the rest": 4}, "states_at_the_fermi_level_per_eV_per_atom_of_its_element": {"Sc 3d": 0.7, "Co 3d": 1.15, "Ga 4s": 0.027, "Ga 4p": 0.23}}, "ground_state": {"method": "r²SCAN", "program": "our DFT code", "energy_above_hull_meV_per_atom": 56, "magnetic_order": "antiferromagnetic"}, "notes_on_the_results": {"notes": ["Within 1.5 eV of the Fermi level the density of states, per eV and atom and averaged over about 0.1 eV, is highest (1.41) at the lower end of that range. Within 1.5 eV of the Fermi level it is lowest (0.36) at +1.15 eV.", "The remaining notes are on the crystal's structure and ground state.", "DFT often gives a metal weak moments that the real one lacks, so this one's may not be real."]}, "run_times": {"this_property": ["Our DFT code, r²SCAN single point with density of states (26 atoms, 175 k-points, 832-point k-mesh for the density of states, spin-polarised): 4.0 min on 16 vCPUs (Intel Xeon)."]}}